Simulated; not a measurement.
{"formula": "Pd2AgBi", "space_group": "Fm-3m", "property": "phonon-limited electrical resistivity", "method": {"name": "Harmonic phonons and their coupling to the electrons by linear response in r²SCAN, without spin–orbit coupling, and then the Boltzmann equation, whose result our own script scales to the converged plasma energy", "program": "dft", "known_error": "In our tests it gave 0.35 to 1.6 times the measured resistivities of 37 compounds, and typically 0.85 times."}, "notes": ["The mesh of phonons stands for a supercell 14 Å wide. The electrons' smearing of 0.4 eV, with which the phonons were calculated, can hide a weak charge-density wave. For the sums over the Fermi surface, the phonons and their coupling were interpolated onto a much denser mesh.", "The wire is a square one along an edge of the cubic cell, whose walls scatter every electron diffusely. Wires in other directions may differ: in our two tests on cubic metals, they gave up to 7% more in NiAl, and about twice as much in ReO₃.", "Spin–orbit coupling is left out, which may matter with Bi.", "In our tests on 20 superconductors, λ in r²SCAN was typically 1.5 times the value inferred from experiment."], "caution": "Some of these results are doubtful; see the notes after them.", "values": {"resistivity_300K_microohm_cm": 23, "resistivity_rise_300K_percent_per_K": 0.34, "resistivity_77K_microohm_cm": 5.3, "resistivity_of_8nm_wire_along_best_of_three_axes_300K_microohm_cm": 37, "current_weighted_mean_free_path_300K_nm": 5.8, "drude_lifetime_300K_fs": 6.1, "electronic_thermal_conductivity_by_wiedemann_franz_300K_W_per_m_K": 32, "plasma_energy_eV": 5.9, "root_mean_square_fermi_speed_1e6_m_per_s": 0.84, "states_of_both_spins_at_fermi_level_per_eV_per_atom": 0.34, "electron_phonon_coupling_lambda": 0.6, "transport_electron_phonon_coupling": 0.71, "phonon_energy_below_which_half_of_the_transport_coupling_lies_meV": 5.4, "phonon_energy_below_which_half_of_the_resistivity_at_77K_lies_meV": 5.0}, "structure": {"cell": {"a": 6.626}, "sites": [["Pd", "8c", 0.25, 0.25, 0.25], ["Ag", "4a", 0, 0, 0], ["Bi", "4b", 0.5, 0.5, 0.5]], "relaxed_in": "r²SCAN", "starting_structure": "a calculated one from the Materials Project"}, "ground_state": {"method": "r²SCAN", "program": "dft", "energy_above_hull_meV_per_atom": 17, "magnetic_order": "none"}, "notes_on_the_results": {"notes": ["A separate calculation in PBEsol, with spin–orbit coupling, found an imaginary harmonic phonon, of 1.9i meV. That instability is slight enough to be an error of the meshes or the functional, but it makes these values less sure.", "In μΩ cm, the resistivity is 1207 times the transport coupling, λ_tr, over the square of the plasma energy in eV, times 0.99 for how fully 300 K excites the phonons, and times 0.94 for the rest: the current favours the states that scatter least, and the bands change within kT of the Fermi level. The rise with temperature and the value at 77 K are by Ziman's formula, which at 77 K lay 10 to 80% above the full Boltzmann equation in our tests.", "The mean free path isn't scaled to the converged plasma energy, and its convergence with the mesh for the Fermi surface wasn't checked. With an eighth of the points on the mesh for the Fermi surface, the resistivity comes out 1% higher, and the wire's differs by 1%. The full mesh's density of states is within 3% of the converged one. The phonons' own mesh wasn't refined. The phonons were calculated directly at none of the wavevectors that would double the primitive cell, so an instability there could be missed."]}, "run_times": {"this_property": ["r²SCAN single point (4 atoms, 5×5×5 k-mesh): 6 s on 4 vCPUs (Intel Xeon).", "r²SCAN relaxation, 2 runs (4 atoms, 4 steps): 9 s (8×8×8 k-mesh) and 11 s (14×14×14 k-mesh) on 4 vCPUs (Intel Xeon).", "r²SCAN DFPT electron–phonon coupling with its ground state, Boltzmann resistivity and Eliashberg equations (4 atoms, 9×9×9 k-mesh, 3×3×3 q-mesh, 22×22×22 fine k- and q-mesh): 4.4 min on 16 vCPUs (AMD EPYC).", "Together these used 72 vCPU-minutes."]}}